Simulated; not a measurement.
{"formula": "BaSrSi2", "space_group": "Amm2", "property": "orbital make-up of the electronic states", "method": {"name": "r²SCAN, with Löwdin's projections of the states", "program": "our DFT code", "known_error": "In our tests on 61 crystals, our DFT code and VASP agreed within 0.05 eV on a centre and 1 point on a share nine times in ten, but another choice of orbitals often changes a share by 10 to 60% of itself, and typically moves a centre by 0.1 eV, or by 0.3 for an early metal's d and 0.7 for a metal's p."}, "notes": ["Our DFT code projects the states on free atoms' orbitals, made orthogonal by Löwdin's method, and our own script averages over energy, so counts and shares are approximate.", "A shell's centre is the mean energy of the middle 80% of its filled states, over all its element's atoms, and its marks are the means around their 10% and 90% points. Its count includes its share of the bonds, so a formally empty shell has one too.", "Energies are from the Fermi level, and states are counted down to −17 eV. A shell may have gaps between its marks, so its centre is a mean and needn't be a level. Weight in a distant band can pull a mark far out, and the centre too.", "Densities of states are of both spins, and are converged to about 5%, except beside narrow peaks and in dips. Those at the Fermi level are averaged over about 0.1 eV, so beside a steep edge they take in its tail.", "The rest of the states lies in shells that aren't named, such as most elements' outer s, or in no orbital, as between the atoms. Most metals' empty p shells aren't projected on, so their neighbours' counts and shares take in part of that weight.", "The empty d shells of Ba and Sr are projected on for the shares, and not for the counts.", "The d shells of Ba and Sr are wide enough to take in part of the neighbours' states, so their weight at the Fermi level can be too high.", "These states are calculated without spin–orbit coupling, which would split Ba 5p."], "caution": "The crystal's structure or ground state is in some doubt; see the notes after the results.", "structure": {"cell": {"a": 4.099, "b": 4.933, "c": 11.8}, "sites": [["Ba", "2a", 0, 0, 0], ["Sr", "2b", 0.5, 0, 0.2758], ["Si", "2a", 0, 0, 0.7056], ["Si", "2b", 0.5, 0, 0.5855]], "relaxed_in": "r²SCAN", "starting_structure": "a calculated one from the Open Quantum Materials Database"}, "values": {"filled_shells": {"Ba 5p": {"electrons_per_atom": 6.0, "centre_eV": -13.96, "lower_mark_eV": -14.2, "upper_mark_eV": -13.4}, "Si 3p": {"electrons_per_atom": 3.6, "centre_eV": -2.42, "lower_mark_eV": -6.3, "upper_mark_eV": -0.9}}, "states_at_the_fermi_level_per_eV_per_atom": 0.27, "mean_states_per_eV_per_atom_in_ranges_from_the_fermi_level": {"−1.5 to 0 eV": 0.48, "−0.3 to 0 eV": 0.24, "0 to 0.3 eV": 0.29, "0 to 1.5 eV": 0.65}, "shares_at_the_fermi_level_percent": {"Ba 5d": 40, "Sr 4d": 24, "Si 3p": 22, "the rest": 14}, "states_at_the_fermi_level_per_eV_per_atom_of_its_element": {"Ba 5d": 0.43, "Sr 4d": 0.26, "Si 3p": 0.12}}, "ground_state": {"method": "r²SCAN", "program": "our DFT code", "energy_above_hull_meV_per_atom": 12, "magnetic_order": "none"}, "notes_on_the_results": {"notes": ["Within 1.5 eV of the Fermi level the density of states, per eV and atom and averaged over about 0.1 eV, is highest (1.03) at −1.35 eV. It stays above half of that from −1.78 to −1.18 eV, which reaches beyond those 1.5 eV. Within 1.5 eV of the Fermi level it is lowest (0.23) at −0.20 eV.", "The remaining notes are on the crystal's structure and ground state.", "Another structure of this formula, one from our own calculations in space group Pmmn, lies 11 meV per atom below the crystal."]}, "run_times": {"this_property": ["Our DFT code, r²SCAN single point with density of states, 2 runs (4 atoms, 576 k-points, 3,600-point k-mesh for the density of states): 19 to 21 s each on 16 vCPUs (AMD EPYC).", "Of these, the runs added for the analysis of the shells (methods run: r²SCAN) used 5.6 vCPU-minutes.", "Of these, the runs added for the analysis of the Fermi level (methods run: r²SCAN) used 5.1 vCPU-minutes.", "A calculation may also rest on runs that weren't added for it."]}}